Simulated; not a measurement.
{"formula": "La3Mg2Sb6", "space_group": "C2/m", "property": "relaxed structure and formation energy", "method": {"name": "r²SCAN+rVV10", "program": "dft"}, "notes": ["A learned potential took the relaxation's first steps, and DFT finished it. No distortion of lower symmetry was looked for, except any that an order of spins or orbitals brings, so the crystal may be unstable against one.", "The values with spin–orbit coupling rest on a further run, with no atom moved. All the others leave it out.", "The hull is built from a list of measured and predicted phases of these elements, in the same method. Most of those were relaxed by a learned potential and then loosely by DFT, which in a few left the potential's cell as it was.", "The states at the Fermi level are averaged over about 0.1 eV.", "A label such as La1 counts that element's sites, in the structure's order.", "The formation energy is relative to double hcp La, hcp Mg and rhombohedral Sb.", "Our list of phases has no other structure of this formula, so none was compared."], "values": {"formation_energy_eV_per_atom": -1.012, "energy_above_hull_meV_per_atom": 0, "cohesive_energy_eV_per_atom": 4.02, "band_gap_eV": 0.0, "states_at_fermi_level_per_eV_per_atom": 0.13, "unenhanced_sommerfeld_coefficient_mJ_per_K2_per_mol_of_atoms": 0.3, "density_g_per_cm3": 6.07, "volume_Å3_per_atom": 29.73, "magnetic_order": "none", "formation_energy_with_spin_orbit_eV_per_atom": -1.014, "band_gap_with_spin_orbit_eV": 0.0, "states_at_fermi_level_with_spin_orbit_per_eV_per_atom": 0.13, "dimensions_of_bonding": 3, "is_polar": false, "nearest_neighbours_Å": {"Mg–Sb": 2.79, "Sb–Sb": 3.11, "La–Sb": 3.29}, "neighbours": {"La1, La2 and La3": "8 Sb at 3.29 to 3.42 Å and 2 Mg at 3.75 to 3.83 Å", "Mg1 and Mg2": "4 Sb at 2.79 to 2.94 Å, 2 Mg at 3.37 to 3.38 Å and 3 La at 3.75 to 3.83 Å", "Sb1, Sb2, Sb3 and Sb7": "4 Sb at 3.11 Å and 4 La at 3.31 to 3.35 Å", "Sb4 and Sb5": "3 Mg at 2.87 to 2.94 Å and 4 La at 3.38 to 3.42 Å", "Sb6": "2 Mg at 2.79 and 2.80 Å (93° apart) and 4 La (2 at 3.29 and 2 at 3.30 Å)"}, "lowest_mixture_of_other_formulas": [{"formula": "LaSb2", "space_group": "Cmce", "share_of_atoms": 0.455, "formation_energy_eV_per_atom": -1.043, "structure_is_from": "the Materials Project"}, {"formula": "LaMg3Sb3", "space_group": "R-3", "share_of_atoms": 0.424, "formation_energy_eV_per_atom": -0.786, "structure_is_from": "Alexandria"}, {"formula": "LaSb", "space_group": "Fm-3m", "share_of_atoms": 0.121, "formation_energy_eV_per_atom": -1.52, "structure_is_from": "the Materials Project"}], "energy_above_that_mixture_meV_per_atom": -20}, "structure": {"cell": {"a": 23.012, "b": 4.385, "c": 13.208, "beta": 101.02}, "sites": [["La", "4i", 0.109, 0, 0.866], ["La", "4i", 0.1103, 0, 0.541], ["La", "4i", 0.1119, 0, 0.2035], ["Mg", "4i", 0.2519, 0, 0.0975], ["Mg", "4i", 0.2521, 0, 0.4033], ["Sb", "2a", 0, 0, 0], ["Sb", "2d", 0, 0.5, 0.5], ["Sb", "4i", 0.0022, 0, 0.3342], ["Sb", "4i", 0.3295, 0, 0.6085], ["Sb", "4i", 0.33, 0, 0.9452], ["Sb", "4i", 0.3376, 0, 0.2785], ["Sb", "4i", 0.4981, 0, 0.8328]], "relaxed_in": "r²SCAN+rVV10", "before_relaxation": {"source": "a guess, made by putting other elements into another crystal's structure, and relaxing or resizing it with learned potentials", "space_group": "C2/m", "cell": {"a": 22.864, "b": 4.419, "c": 13.286, "beta": 101.14}, "sites": [["La", "4i", 0.1099, 0, 0.8666], ["La", "4i", 0.1117, 0, 0.5413], ["La", "4i", 0.1139, 0, 0.2041], ["Mg", "4i", 0.2519, 0, 0.0956], ["Mg", "4i", 0.2521, 0, 0.4055], ["Sb", "2a", 0, 0, 0], ["Sb", "2d", 0, 0.5, 0.5], ["Sb", "4i", 0.0027, 0, 0.3345], ["Sb", "4i", 0.3289, 0, 0.6084], ["Sb", "4i", 0.3296, 0, 0.9452], ["Sb", "4i", 0.3364, 0, 0.2781], ["Sb", "4i", 0.4977, 0, 0.8326]]}}, "notes_on_the_results": {"notes": ["The relaxed crystal is itself among the listed phases, one built by analogy with a form of La₃Cd₂As₆.", "No moments survive from a start with parallel spins."], "on_the_method": {"known_error": "On compounds with a large volume per atom in our tests, it missed measured formation enthalpies by 0.06 eV per atom and volumes by 1.7% on average. Its competing phases and elements may have used any of our builds. Put on one zero, their energies agreed within 0.13 meV per atom in nine of ten, but about one magnetic run in fifty ended in another state."}}, "run_times": {"relaxation_and_ground_state": ["The learned potential PET-MAD, first guess at the structure, which DFT may not use (22 atoms): 10 s on 4 vCPUs (AMD EPYC).", "r²SCAN+rVV10 single point, 4 runs (22 atoms): from 13 s (15 k-points, spin-polarised) to 33 s (144 k-points) on 16 vCPUs (Intel Xeon), summing to 81 s.", "r²SCAN+rVV10 relaxation (22 atoms, 60 k-points, 6 steps): 35 s on 16 vCPUs (Intel Xeon).", "r²SCAN+rVV10 single point with band energies (22 atoms, 81 k-points, bands at 138 k-points): 95 s on 16 vCPUs (Intel Xeon).", "r²SCAN+rVV10 single point with density of states (22 atoms, 48 k-points, 384-point k-mesh for the density of states): 52 s on 16 vCPUs (Intel Xeon).", "r²SCAN+rVV10+SOC single point with density of states (22 atoms, 48 k-points, 384-point k-mesh for the density of states): 3.4 min on 16 vCPUs (Intel Xeon).", "Together these used 2.1 vCPU-hours."]}}